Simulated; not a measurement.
{"formula": "Li2MnI5", "space_group": "Cm", "property": "electric field gradients and quadrupole couplings", "method": {"name": "r²SCAN+U+rVV10 (U = 1.7 eV on Mn)", "program": "dft", "known_error": "In our tests on 74 crystals, none a known magnet or with a U, 83 quadrupole couplings lay typically 10% from the measured ones, but small ones can be far off, and in four salts with nearly degenerate d orbitals Fe's Mössbauer splittings were mostly 1.6 to 3 times too large."}, "notes": ["The gradients are for atoms at rest. Vzz is the tensor's principal value of largest size. A coupling is the size of eQVzz/h, for the isotope's tabulated quadrupole moment Q (Stone, IAEA, INDC(NDS)-0833, 2021). A site's number counts its element's sites in the structure's order.", "Spin–orbit coupling is left out, which can move the gradients at and beside I. In our tests it moved some heavy elements' by next to nothing, and Bi's in Bi₂Se₃ by over half.", "The gradients are those of the magnetic state, whose order, uneven filling of the orbitals or slight distortion can give a site a gradient or an asymmetry that the structure's symmetry forbids. Where it makes a site's atoms differ, the largest is given. An NQR line leaves out the hyperfine field of that order, which would split it.", "The remaining notes are on the crystal's structure and ground state.", "In our tests on five chlorides and bromides, the gap in r²SCAN with a U was up to 1.5 eV too narrow.", "With spin–orbit coupling a gap in r²SCAN+U+rVV10 is usually too narrow, so it needn't be nearer the real one than the gap without.", "r²SCAN+U+rVV10 can choose the wrong magnetic order, or give one to a crystal that really has none."], "caution": "The crystal's structure or ground state is in some doubt; see the notes after the results.", "values": {"sites": {"Li": {"Vzz_1e21_V_per_m2": -0.031, "asymmetry": 0.57, "isotope": "7Li", "quadrupole_coupling_size_MHz": 0.03, "highest_NQR_line_MHz": 0.016}, "Mn": {"Vzz_1e21_V_per_m2": 1.25, "asymmetry": 0.12, "isotope": "55Mn", "quadrupole_coupling_size_MHz": 9.95, "highest_NQR_line_MHz": 2.97}, "I1": {"Vzz_1e21_V_per_m2": 20.9, "asymmetry": 0.23, "Vzz_axis": "towards a neighbouring Mn", "isotope": "127I", "quadrupole_coupling_size_MHz": 348, "highest_NQR_line_MHz": 103}, "I2": {"Vzz_1e21_V_per_m2": 47.6, "asymmetry": 0.27, "Vzz_axis": "towards a neighbouring Mn", "isotope": "127I", "quadrupole_coupling_size_MHz": 793, "highest_NQR_line_MHz": 234}, "I3": {"Vzz_1e21_V_per_m2": 46.5, "asymmetry": 0.21, "Vzz_axis": "towards a neighbouring Mn", "isotope": "127I", "quadrupole_coupling_size_MHz": 774, "highest_NQR_line_MHz": 230}, "I4": {"Vzz_1e21_V_per_m2": 49.8, "asymmetry": 0.45, "Vzz_axis": "towards a neighbouring Mn", "isotope": "127I", "quadrupole_coupling_size_MHz": 828, "highest_NQR_line_MHz": 240}}}, "structure": {"cell": {"a": 11.365, "b": 9.051, "c": 6.687, "beta": 127.42}, "sites": [["Li", "4b", 0, 0.2087, 0], ["Mn", "2a", 0.1983, 0, 0.8025], ["I", "2a", 0.1909, 0, 0.374], ["I", "2a", 0.4976, 0, 0.1609], ["I", "2a", 0.906, 0, 0.5978], ["I", "4b", 0.2027, 0.2956, 0.8733]], "relaxed_in": "r²SCAN+U+rVV10 (U = 1.7 eV on Mn)", "starting_structure": "a calculated one from the Alexandria database"}, "ground_state": {"method": "r²SCAN+U+rVV10", "program": "dft", "energy_above_hull_meV_per_atom": 100, "magnetic_order": "antiferromagnetic", "kind_of_order_is_decided_in_this_method": false}, "notes_on_the_results": {"notes": ["By Löwdin's projections, I2's p orbital along the axis of Vzz holds 1.61 electrons, and the two across it 1.91 each on average; I3's p orbital along the axis of Vzz holds 1.61 electrons, and the two across it 1.91 each on average; I4's p orbital along the axis of Vzz holds 1.60 electrons, and the two across it 1.92 each on average. These counts move charge from anions to cations, so they compare only between sites with like neighbours, and to about 0.03 electron. In our tests such counts followed large changes of a gradient, but not always those of about 10%.", "The remaining notes are on the crystal's structure and ground state.", "The magnetic order is undecided, since the lowest states are too close to rank with confidence.", "The electrons with a U may settle in several states, and this is the lowest that a search found in this cell."]}, "run_times": {"this_property": ["r²SCAN+U+rVV10 single point with electric field gradients (16 atoms, 180 k-points, spin-polarised): 3.1 min on 16 vCPUs (Intel Xeon).", "r²SCAN+U+rVV10 single point (16 atoms, 180 k-points, spin-polarised): 3.9 min on 16 vCPUs (Intel Xeon).", "Together these used 1.9 vCPU-hours."]}}